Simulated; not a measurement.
{"material": "Al0.67Sc0.33N with La on 16.7% of the cation sites, as a (0001) film at -2% biaxial strain", "series": ["Wurtzites with 8 La on cation sites, in a cell of 48 formula units, as a film at -2% strain: the host changes", "Al0.67Sc0.33N with 8 X on cation sites, in a cell of 48 formula units, as a film at -2% strain: the element X changes", "Al0.67Sc0.33N with n La on cation sites, in a cell of 48 formula units, as a film at -2% strain: the number n changes", "Al0.67Sc0.33N with 8 La on cation sites, in a cell of 48 formula units, as a film: the strain changes"], "method": "Plane-wave PAW DFT in our DFT code, with static nuclei, in a neutral periodic cell of 48 formula units, Al24Sc16La8N48. Structures were searched with the learned potential PET-MAD, which also proposed the steps, and relaxed on r²SCAN+rVV10's forces at the k-point (¼, ¼, ¼). Values in r²SCAN, PBEsol and LDA are each relaxed again in that functional, on its own lattice, and HSE06's are single points on the r²SCAN+rVV10 structures. Energies, gaps and charges are taken on four k-points that include Γ, after a search for lower electronic states, which also tries spin in the main method, and in the others if the gap is narrow. A gap is between the last filled and the first empty level there, a defect's included. The smooth cutoff is centred at 570 eV, or 510 eV in HSE06. The film is a bulk cell with no surfaces, whose plane is held at this strain from the same composition's stress-free wurtzite phase (positive is tensile). Its height is free. The cations are in one fixed quasi-random arrangement. Coordinations are Hoppe's effective ones, with their weighted bond lengths. The dopants' and vacancies' sites aren't searched again in the reversed state, so it can differ in energy. Uniform reversal is a climbing elastic band on which the columns of atoms along c are held in step. The atoms are otherwise free. A barrier is its top over the starting state. That top wasn't tested for a second unstable direction, so a lower way may lie beside it. The polarisation is half the charge that a reversal moves along c, by Berry phases. Those phases, and the images' and the reversed state's energies, are at (¼, ¼, ¼). The steepest slope is the field along c at which the band's own path would run downhill throughout. Nothing is relaxed in a field, so it only estimates the intrinsic coercive field. Real films switch by nuclei and moving walls, at lower fields. The free path holds no atoms, and its barrier depends on the cell's size. It was searched with PET-MAD, on which its way between the saddles rests. The other methods have only the saddle that is highest in the main one.", "known_errors": ["The checks against measurements give mean differences, for r²SCAN+rVV10 unless another method is named. Our marks were set beforehand. A value's is in brackets, and changes between compositions or stresses have to be within 50% of their size, with 80% going the right way.", "The polarisation, against the remanent one of AlScN, AlBN, AlYN, AlGdN, GaScN and ZnMgO films: 7% off on 15 values (mark 10%); the changes are 37% off; 6 of 6 go the right way. This met our marks.", "The steepest slope of a uniform reversal's energy against its polarisation, in stress-free cells, against alloy films' coercive fields: 4.0 times as large on 9 values (mark 50%). This missed our marks. In clamped AlScN it's 6 times. Films switch by nuclei and moving walls.", "That slope's relative changes, against those of coercive fields: the changes are 39% off; 12 of 14 go the right way. This met our marks.", "Barriers have no measured values. Other dopants weren't checked, nor the effects of vacancies.", "VASP's r²SCAN+rVV10 differs by 1% on 6 barriers (of 228 meV per formula unit on average).", "In undoped crystals, on 24 barriers (of 409 meV per formula unit on average), the differences from the RPA are 3% for r²SCAN+rVV10, 4% for r²SCAN, 8% for PBEsol, 4% for LDA and 2% for HSE06.", "The free path is searched twice, the second time harder, and the lower sound one is kept. ", "Our DFT code warns that the Berry phases' mesh is coarse, but 2×2×4 k-points changed 7 polarisations by 0.2% at most.", "Another quasi-random arrangement of the dopants changed 12 uniform barriers by 4% on average, and 19 meV per formula unit at most."], "starting_state": {"r²SCAN+rVV10": {"a_A": 3.348, "c_A": 5.276, "c_over_a": 1.576, "mean_u": 0.3899, "least_and_most_buckling_of_a_column_A": [0.26, 0.8], "volume_per_cation_site_A3": 25.62, "by_element": {"Al": {"coordination": 3.9, "bond_A": 1.911, "bader_charge_e": 2.48}, "Sc": {"coordination": 4.0, "bond_A": 2.098, "bader_charge_e": 1.87}, "La": {"coordination": 4.1, "bond_A": 2.367, "bader_charge_e": 1.8}, "N": {"coordination": 3.4, "bond_A": 1.977, "bader_charge_e": -2.16}}, "mean_stress_in_the_plane_GPa": -4.2}, "gap_eV": {"r²SCAN+rVV10": 2.53, "HSE06": 3.31}}, "uniform_reversal": {"by the layered hexagonal structure": {"motion": "Each buckled layer flattens, and buckles the other way.", "barrier_meV_per_formula_unit": {"r²SCAN+rVV10": 337.4, "r²SCAN": 338.4, "PBEsol": 300.8, "LDA": 303.2, "HSE06": 340.5}, "polarisation_uC_per_cm2": {"r²SCAN+rVV10": 106.9, "r²SCAN": 106.7, "PBEsol": 106.0, "LDA": 107.2}, "steepest_slope_as_a_field_there_and_back_MV_per_cm": {"r²SCAN+rVV10": [34.8, 32.2], "r²SCAN": [33.9, 31.4], "PBEsol": [30.2, 31.8], "LDA": [33.0, 33.9]}, "reversed_state's_energy_meV_per_formula_unit": {"r²SCAN+rVV10": 0.7, "r²SCAN": 0.1, "PBEsol": 0.1, "LDA": 0.6}, "r²SCAN+rVV10": {"anions'_mean_travel_against_the_cations_A": 1.165, "effective_charge_of_an_anion_over_that_travel_e": -2.94, "images": {"charge_switched_uC_per_cm2": [0.0, -1.0, 1.0, 8.1, 33.5, 70.1, 107.1, 140.0, 173.1, 199.9, 210.2, 212.8, 213.9], "energy_meV_per_formula_unit": [0.0, 1.8, 7.9, 46.4, 157.8, 289.2, 336.7, 298.5, 188.0, 71.0, 20.3, 4.0, 0.7], "largest_force_left_eV_per_A": 0.07}}, "top": {"r²SCAN+rVV10": {"a_A": 3.348, "c_A": 5.013, "c_over_a": 1.497, "mean_u": 0.5008, "least_and_most_buckling_of_a_column_A": [-0.03, 0.05], "volume_per_cation_site_A3": 24.34, "by_element": {"Al": {"coordination": 3.5, "bond_A": 1.855, "bader_charge_e": 2.48}, "Sc": {"coordination": 4.1, "bond_A": 2.076, "bader_charge_e": 1.86}, "La": {"coordination": 3.7, "bond_A": 2.314, "bader_charge_e": 1.76}, "N": {"coordination": 3.0, "bond_A": 1.925, "bader_charge_e": -2.15}}, "mean_stress_in_the_plane_GPa": -18.3}, "gap_eV": {"r²SCAN+rVV10": 1.83, "HSE06": 2.5}}}}, "lowest_free_path_found": {"search": "PET-MAD relaxed 10 paths, towards 1 reversed state. The one that was kept, by its r²SCAN+rVV10 top, began as the route by the layered hexagonal structure, taken by single columns. It has 18 high summits in PET-MAD, of which r²SCAN+rVV10 refined 1.", "barrier_meV_per_formula_unit": {"r²SCAN+rVV10": 37.6, "r²SCAN": 33.1, "PBEsol": 36.0, "LDA": 38.7, "HSE06": 31.4}, "PET-MAD": {"deepest_well_on_the_way_under_both_polar_states_meV_per_formula_unit": 9}, "r²SCAN+rVV10": {"barrier_eV_per_cell": 1.8, "barrier_over_the_lowest_uniform_one": 0.11, "columns_at_the_top": {"under a fifth of the way": 2, "on their way": 2, "over four fifths of the way": 20}}, "top": {"r²SCAN+rVV10": {"a_A": 3.348, "c_A": 5.366, "c_over_a": 1.603, "mean_u": 0.5892, "least_and_most_buckling_of_a_column_A": [-0.84, 0.7], "volume_per_cation_site_A3": 26.05, "by_element": {"Al": {"coordination": 3.9, "bond_A": 1.905, "bader_charge_e": 2.48}, "Sc": {"coordination": 4.0, "bond_A": 2.089, "bader_charge_e": 1.86}, "La": {"coordination": 3.9, "bond_A": 2.346, "bader_charge_e": 1.8}, "N": {"coordination": 3.3, "bond_A": 1.971, "bader_charge_e": -2.16}}, "mean_stress_in_the_plane_GPa": -4.5}, "gap_eV": {"r²SCAN+rVV10": 2.6, "HSE06": 3.38}}}, "changes": {"from": "Al0.67Sc0.33N with La on 16.7% of the cation sites, as a (0001) film at 0% biaxial strain", "the barrier to uniform reversal by the layered hexagonal structure, in meV per formula unit": {"r²SCAN+rVV10": 83.2, "r²SCAN": 80.8, "PBEsol": 83.8, "LDA": 87.3, "HSE06": 85.1, "methods_agree_on_the_sign": "yes"}, "the barrier on the lowest free path found, in meV per formula unit": {"r²SCAN+rVV10": 1.9, "r²SCAN": 0.1, "PBEsol": 3.6, "LDA": 4.1, "HSE06": 0.1, "methods_agree_on_the_sign": "too close to tell"}, "the polarisation that reverses by the layered hexagonal structure, in μC/cm²": {"r²SCAN+rVV10": 11.5, "r²SCAN": 11.1, "PBEsol": 12.4, "LDA": 12.7, "methods_agree_on_the_sign": "yes"}}, "r²SCAN+rVV10_structure_at_the_top_by_the_layered_hexagonal_structure": {"cell_A": [[10.045, 0.0, 0.0], [0.0, 11.599, 0.0], [0.0, 0.0, 10.026]], "fractional_positions": {"Al": "0.9990 0.0072 0.0177; 0.1627 0.2456 0.9800; 0.0009 0.1598 0.2080; 0.0033 0.9974 0.4159; 0.9838 0.1453 0.7381; 0.1723 0.9342 0.2142; 0.0330 0.4963 0.4582; 0.9879 0.6836 0.7428; 0.1534 0.9342 0.7317; 0.3388 0.1617 0.2139; 0.5199 0.4032 0.2480; 0.5108 0.2385 0.4603; 0.3539 0.5058 0.0022; 0.4635 0.7506 0.0096; 0.5042 0.9243 0.1914; 0.4708 0.7511 0.4288; 0.4911 0.9215 0.7640; 0.8497 0.2450 0.0141; 0.6631 0.1722 0.1980; 0.8320 0.2496 0.4165; 0.6695 0.1591 0.7423; 0.8151 0.9265 0.1802; 0.6817 0.4812 0.4450; 0.8396 0.9212 0.7712", "Sc": "0.2050 0.4024 0.2243; 0.0434 0.5066 0.9955; 0.1403 0.7622 0.9721; 0.1229 0.7828 0.4843; 0.3245 0.0018 0.9779; 0.4942 0.2588 0.9792; 0.3604 0.9865 0.4737; 0.3326 0.1617 0.7360; 0.5363 0.4003 0.6680; 0.2957 0.6741 0.2272; 0.3727 0.5235 0.4457; 0.2933 0.6756 0.7146; 0.6617 0.0141 0.9743; 0.8661 0.4131 0.2191; 0.7964 0.7583 0.9723; 0.6202 0.6544 0.2116", "La": "0.1549 0.2256 0.4783; 0.2282 0.4149 0.7371; 0.9597 0.6840 0.2431; 0.7110 0.0029 0.4825; 0.8951 0.4007 0.7079; 0.6946 0.4908 0.9375; 0.7902 0.7291 0.4955; 0.6092 0.6664 0.7197", "N": "0.9876 0.9977 0.2113; 0.1713 0.2243 0.2240; 0.9547 0.1419 0.4425; 0.1941 0.4273 0.4614; 0.9897 0.9953 0.7240; 0.1343 0.2294 0.7360; 0.0059 0.1638 0.0066; 0.2117 0.4014 0.9975; 0.0456 0.5015 0.2025; 0.1444 0.7813 0.2209; 0.9925 0.6419 0.5002; 0.1714 0.9549 0.4411; 0.0671 0.5413 0.7522; 0.1296 0.7815 0.7348; 0.9679 0.6725 0.9882; 0.1518 0.9314 0.0054; 0.3449 0.0057 0.2116; 0.4931 0.2478 0.2035; 0.3681 0.1569 0.4967; 0.5219 0.3936 0.4506; 0.3251 0.9915 0.7423; 0.5165 0.2368 0.7382; 0.3202 0.1709 0.9549; 0.4992 0.4248 0.9696; 0.3762 0.5040 0.2356; 0.4618 0.7709 0.2084; 0.3023 0.6936 0.4553; 0.5289 0.8890 0.4783; 0.4124 0.5303 0.7149; 0.4409 0.7778 0.7309; 0.3084 0.6595 0.9876; 0.4979 0.9073 0.9786; 0.6602 0.0117 0.2052; 0.8370 0.2378 0.2119; 0.6728 0.1883 0.4419; 0.8738 0.4068 0.4357; 0.6640 0.9959 0.7533; 0.8293 0.2164 0.7207; 0.6813 0.1866 0.9981; 0.8897 0.3951 0.9836; 0.6819 0.4789 0.2335; 0.7629 0.7786 0.2121; 0.5868 0.6283 0.4324; 0.9075 0.8789 0.4678; 0.7042 0.4895 0.6493; 0.8261 0.7625 0.7618; 0.6181 0.6696 0.9897; 0.8406 0.9342 0.9852"}}, "run_times": ["one route's r²SCAN+rVV10 relaxations and elastic bands in our DFT code, with starts and steps from PET-MAD (96 atoms): 2,755 s on 8 vCPUs (Intel Xeon).", "a search for paths with PET-MAD, and its r²SCAN+rVV10 saddles in our DFT code, 2 runs (96 atoms): 3,030 to 4,982 s each on 16 vCPUs (AMD EPYC, Intel Xeon).", "r²SCAN+rVV10 single points in our DFT code, with a search for lower electronic states and Bader charges (96 atoms): 664 s on 8 vCPUs (AMD EPYC).", "the phases, bands and saddle relaxed again in r²SCAN, in our DFT code, with steps from PET-MAD (96 atoms): 1,070 s on 8 vCPUs (Intel Xeon).", "r²SCAN single points in our DFT code, with a search for lower electronic states (96 atoms): 321 s on 8 vCPUs (AMD EPYC 9755).", "the phases, bands and saddle relaxed again in PBEsol, in our DFT code, with steps from PET-MAD (96 atoms): 894 s on 8 vCPUs (AMD EPYC).", "PBEsol single points in our DFT code, with a search for lower electronic states (96 atoms): 135 s on 8 vCPUs (Intel Xeon).", "the phases, bands and saddle relaxed again in LDA, in our DFT code, with steps from PET-MAD (96 atoms): 809 s on 8 vCPUs (Intel Xeon).", "LDA single points in our DFT code, with a search for lower electronic states (96 atoms): 75 s on 8 vCPUs (Intel Xeon).", "HSE06 single points in our DFT code, with a search for lower electronic states (96 atoms): 1,587 s on 16 vCPUs (Intel Xeon).", "r²SCAN+rVV10 single points in our DFT code, with a search for lower electronic states and Berry phases (96 atoms): 630 s on 8 vCPUs (AMD EPYC).", "r²SCAN single points in our DFT code, with a search for lower electronic states and Berry phases (96 atoms): 532 s on 8 vCPUs (AMD EPYC).", "PBEsol single points in our DFT code, with a search for lower electronic states and Berry phases (96 atoms): 111 s on 8 vCPUs (AMD EPYC).", "LDA single points in our DFT code, with a search for lower electronic states and Berry phases (96 atoms): 116 s on 8 vCPUs (AMD EPYC)."]}